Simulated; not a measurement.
{"formula": "KRu2P2", "space_group": "I4/mmm", "property": "electric field gradients and quadrupole couplings", "method": {"name": "r²SCAN", "program": "dft", "known_error": "In our tests on 74 crystals, 83 quadrupole couplings of various elements lay typically 10% from the measured ones, and within 25% four times in five, though small ones can be far off."}, "notes": ["The gradients are for atoms at rest. Vzz is the tensor's principal value of largest size. A coupling is the size of eQVzz/h, for the isotope's tabulated quadrupole moment Q (Stone, IAEA, INDC(NDS)-0833, 2021)."], "caution": "Some of these results are doubtful; see the notes after them.", "structure": {"cell": {"a": 4.02, "c": 12.522}, "sites": [["K", "2a", 0, 0, 0], ["Ru", "4d", 0, 0.5, 0.25], ["P", "4e", 0, 0, 0.3388]], "relaxed_in": "r²SCAN", "starting_structure": "a calculated one from the Materials Project"}, "values": {"sites": {"K": {"Vzz_1e21_V_per_m2": -1.66, "asymmetry": 0.0, "Vzz_axis": "along c", "isotope": "39K", "quadrupole_coupling_size_MHz": 2.42, "highest_NQR_line_MHz": 1.21}, "Ru": {"Vzz_1e21_V_per_m2": 7.47, "asymmetry": 0.0, "isotope": "101Ru", "quadrupole_coupling_size_MHz": 83.1, "highest_NQR_line_MHz": 24.9}, "P": {"Vzz_1e21_V_per_m2": -1.08, "asymmetry": 0.0}}}, "ground_state": {"method": "r²SCAN", "program": "dft", "energy_above_hull_meV_per_atom": 0, "magnetic_order": "none"}, "notes_on_the_results": {"notes": ["At Ru and P, a coarser mesh of k-points may change the gradient by up to a quarter, or by 0.04 × 10²¹ V/m² where it is small."]}, "run_times": {"this_property": ["r²SCAN single point with electric field gradients, 2 runs (5 atoms): 18 s (1,944 k-points) and 32 s (4,000 k-points) on 4 vCPUs (Intel Xeon)."]}}